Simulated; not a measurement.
{"formula": "BaMg3Al", "space_group": "P2_1/m", "property": "plasma frequency and Fermi velocity", "method": {"name": "r²SCAN", "program": "The DFT code and BoltzTraP2 26.3.1", "known_error": "In our tests on 28 metals, its plasma frequencies missed the measured ones by 13% in the median and were mostly too high, most of all in the magnets Fe and FeSn, at 1.7 and 2.6 times the measured."}, "notes": ["BoltzTraP2 interpolated the bands from 4054 irreducible k-points. The sums over the Fermi surface are at 300 K, without spin–orbit coupling. The plasma frequency is Drude's, unscreened. All electrons are taken to have one mean free path λ, which isn't calculated. Correlations that make electrons heavier are left out."], "values": {"plasma_frequency_eV": 3.11, "rms_fermi_velocity_1e5_m_per_s": 4.42, "resistivity_times_mean_free_path_1e-16_ohm_m2": 24.9, "lowest_plasma_frequency_eV": 2.01, "highest_plasma_frequency_eV": 3.86, "resistivity_times_mean_free_path_along_best_axis_1e-16_ohm_m2": 17.3, "resistivity_times_mean_free_path_along_worst_axis_1e-16_ohm_m2": 51.0}, "structure": {"cell": {"a": 7.955, "b": 4.759, "c": 8.029, "beta": 108.79}, "sites": [["Ba", "2e", 0.1957, 0.25, 0.1689], ["Mg", "2e", 0.0912, 0.25, 0.6322], ["Mg", "2e", 0.652, 0.25, 0.1111], ["Mg", "2e", 0.6637, 0.25, 0.4807], ["Al", "2e", 0.467, 0.25, 0.734]], "relaxed_in": "r²SCAN", "starting_structure": "a calculated one from the Alexandria database"}, "ground_state": {"method": "r²SCAN", "program": "dft", "energy_above_hull_meV_per_atom": 58, "magnetic_order": "none"}, "notes_on_the_results": {"notes": ["The plasma frequency is 3.86 eV along b, 3.18 at 9° from [101] and 2.01 at 8° from [10−1], with a root mean square of 3.11. On their own k-mesh, these sums have 0.55 states per eV and atom at the Fermi level.", "The resistivity times λ is 17.3 × 10⁻¹⁶ Ω m² along b, 23.2 at 10° from [101] and 51.0 at 10° from [10−1], with a harmonic mean of 24.9."]}, "run_times": {"this_property": ["r²SCAN single point with band energies, 10 runs (10 atoms, 150 k-points): from 9 s (bands at 78 k-points) to 55 s (bands at 2,027 k-points) on 16 vCPUs, summing to 4.2 min.", "BoltzTraP2, band interpolation and Boltzmann transport, 4 runs (10 atoms, 6 bands): from 4 s (78 irreducible k-points) to 11 s (1,456 irreducible k-points) on 4 vCPUs (AMD EPYC), summing to 23 s.", "BoltzTraP2, band interpolation and Boltzmann transport (10 atoms, 6 bands, 4,054 irreducible k-points): 39 s on 32 vCPUs (AMD EPYC).", "Together these used 89 vCPU-minutes."]}}